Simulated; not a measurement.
{"material": "amorphous SiO₂/largely crystalline HfO₂ with an oxide layer of 50% Na and 50% Nb", "family": "dipole layers between amorphous silica and largely crystalline hafnia", "design": {"dopant": "Na", "codopant": "Nb", "share": 50}, "added_cations_1e14_per_cm2": {"Na": 3.63, "Nb": 3.63}, "method": "Learned potentials made this structure. NEP89 quenched the two films, and PET-MAD relaxed them, and then, with every mass set to 25 u, melted the middle of the stack at 5000 K, held it at 3200 K for 4.5 ps, cooled it to 1400 K in 9 ps and then to 100 K, and relaxed it. r²SCAN at 500 eV (PAW, Γ point, dipole correction) then relaxed it for up to 12 steps, towards 0.12 eV/Å. Atoms tagged 0 stayed where the potentials put them, and those tagged 2 moved as one body. The undoped stacks' and crystalline oxides' values were calculated beforehand in the DFT code, with the same PAW files. A threshold shift is the vacuum step of a blank, which is the same stack with a layer of HfO₂, less this stack's.", "check_against_measurements": "This method missed its check: for six elements, differences between mean shifts were 0.32 V off, where 0.25 was allowed and predicting no change gives 0.44. That supports a large change's direction, and not its size. The other quantities are unchecked. No measured shift was compared for Na. No measured shift was compared for Nb.", "limits": "There is no silicon channel, gate metal or fixed charge, and the layer was put at the interface by hand. The potentials have no explicit long-range electrostatics. PET-MAD's energies favour large dipoles more than r²SCAN's do, so it probably exaggerates differences between layers. The slab's free faces can set its gap. The melt's height is fixed by an assumed volume for each oxide, which the added thickness mostly repeats.", "note": "This is one small glass. Its step scatters from glass to glass by 0.6 to 1.2 V, depending on the layer, so only the mean of many is a prediction. A state's shares are as the DFT code divides it among the atoms, and another division would give other shares.", "zero_of_the_shifts": "The blank only adds HfO₂ to HfO₂, which should shift nothing, yet its vacuum step lies 0.26 ± 0.05 V from that of the stack with no layer, for an unknown cause. So the zero of these shifts is unsure by about that much, and those from the blank were mostly more negative than the measured ones.", "threshold_shift_of_all_cells_V": {"mean": -1.181, "standard_error": 0.086, "cells": 126, "mean_from_the_stack_with_no_layer": -0.92}, "r2SCAN": {"vacuum_step_hafnia_less_silica_eV": -0.002, "slab_gap_eV": 3.797, "highest_filled_state_shares": {"O": 0.95, "Si": 0.0, "Hf": 0.04, "Na": 0.0, "Nb": 0.0}, "lowest_empty_state_shares": {"O": 0.33, "Si": 0.0, "Hf": 0.08, "Na": 0.01, "Nb": 0.57}, "threshold_shift_V": -1.586, "largest_force_left_eV_per_angstrom": 1.513, "dopants": {"Na": {"effective_coordination_number": 5.03, "oxygen_bond_angstrom": 2.404, "share_of_its_oxygens_on_Si": 0.19, "share_of_its_oxygens_on_Hf": 0.71}, "Nb": {"effective_coordination_number": 4.79, "oxygen_bond_angstrom": 1.931, "share_of_its_oxygens_on_Si": 0.1, "share_of_its_oxygens_on_Hf": 0.81}}, "Si_O_Si_bridges": 47, "oxygens_on_one_Si": 2, "O_O_bonds": 0}, "structure_from_the_learned_potentials": {"cell_angstrom": [10.5, 10.5, 29.0], "elements": "O Si O O Si O O O O O O O Si Si O O Si Si O O Si O O O O O O Si Si O Si Si O Si Si Si O Si O O O Si Si O O O O O Si Si O O Si Si O O O O O O Si O O O O Si O O O O Si O O O O Hf O O Hf O O O O O O O Hf O O O O O O Hf O O O O Hf O O O Hf Hf O O Hf Hf O O O O O O O O Hf O Hf O Hf Hf O Hf O Hf O Hf O Hf Hf O Hf O O Hf O Hf Hf O O Hf O Hf Na O Nb O O O O O Na Nb O Nb O O Na O O Na Nb O", "tags": "11101010001001110000010010011111101100010101111100010010000101001011001012222211221111222121212211221211112221111112122212222121211121212221121111111111111111111111", "positions_angstrom": [[2.366, 5.336, 10.171], [2.124, 8.228, 11.844], [10.17, 1.957, 11.011], [10.174, 3.996, 5.152], [6.014, 1.599, 11.715], [6.128, 1.006, 5.63], [5.713, 1.477, 10.141], [4.032, 7.667, 8.253], [0.287, 7.834, 7.468], [8.171, 8.088, 7.817], [5.531, 0.173, 12.355], [9.475, 1.37, 5.543], [5.433, 10.312, 6.524], [2.902, 4.024, 9.346], [9.885, 8.568, 9.803], [8.972, 10.261, 11.526], [9.619, 8.668, 8.217], [2.504, 10.096, 6.785], [2.319, 4.42, 5.53], [2.261, 8.677, 5.983], [0.765, 8.012, 5.923], [7.015, 7.028, 9.912], [1.303, 0.606, 6.413], [10.314, 9.224, 5.312], [9.233, 7.818, 12.336], [5.412, 8.695, 6.206], [7.575, 3.194, 5.454], [2.067, 5.262, 11.801], [4.846, 9.286, 11.785], [5.353, 5.463, 11.124], [6.426, 6.635, 11.355], [8.765, 1.2, 10.846], [9.976, 4.232, 9.799], [4.936, 7.294, 6.949], [4.594, 4.127, 11.594], [0.484, 3.28, 10.59], [6.409, 2.52, 7.756], [6.594, 1.3, 8.817], [6.242, 6.45, 7.396], [1.691, 2.932, 9.548], [8.523, 5.543, 8.376], [9.864, 8.904, 11.389], [10.264, 0.127, 6.197], [8.13, 1.182, 9.367], [0.894, 4.123, 11.923], [3.43, 8.938, 12.538], [9.252, 5.856, 14.592], [5.838, 8.023, 11.997], [9.132, 2.937, 5.86], [0.816, 5.0, 5.784], [6.099, 10.469, 8.007], [2.399, 8.024, 10.266], [6.217, 2.586, 6.131], [9.75, 4.507, 8.249], [1.779, 6.734, 12.394], [9.269, 3.171, 7.464], [0.504, 5.069, 7.382], [4.152, 6.164, 6.072], [0.719, 6.55, 5.22], [4.52, 9.455, 10.199], [3.755, 4.588, 6.303], [3.365, 4.608, 12.509], [2.544, 9.824, 8.378], [3.454, 4.271, 7.867], [0.861, 9.221, 11.964], [7.463, 6.754, 8.389], [5.409, 2.951, 12.357], [7.643, 1.849, 11.859], [3.888, 0.28, 6.383], [4.923, 3.544, 5.804], [3.391, 8.757, 9.251], [9.679, 10.195, 7.659], [1.352, 0.552, 20.152], [2.774, 2.335, 21.828], [0.048, 2.326, 22.023], [4.178, 7.576, 22.318], [2.806, 0.578, 23.779], [8.058, 0.578, 23.78], [8.135, 5.795, 16.476], [4.105, 9.484, 18.216], [0.042, 5.823, 22.027], [8.052, 4.077, 23.794], [9.106, 4.034, 20.169], [6.61, 7.456, 19.936], [9.11, 1.899, 18.157], [3.954, 4.07, 20.198], [9.425, 4.073, 22.319], [2.802, 4.075, 23.789], [0.368, 0.572, 23.838], [9.224, 9.5, 18.185], [2.766, 5.821, 21.831], [9.238, 6.016, 18.206], [8.016, 5.821, 21.833], [7.927, 5.827, 19.755], [8.025, 2.337, 21.833], [0.049, 9.321, 22.02], [8.952, 0.624, 15.86], [3.917, 7.611, 20.06], [1.516, 2.326, 23.411], [8.055, 7.574, 23.784], [1.401, 7.613, 19.622], [5.614, 7.581, 23.848], [5.159, 7.546, 18.357], [7.966, 9.433, 16.388], [9.068, 7.701, 16.388], [4.232, 7.496, 16.502], [4.178, 4.077, 22.318], [6.767, 2.329, 23.415], [5.295, 9.326, 22.027], [6.533, 5.729, 17.935], [9.228, 0.584, 20.233], [1.387, 7.69, 16.203], [9.141, 7.608, 20.208], [1.464, 4.03, 19.853], [6.627, 4.116, 20.019], [0.364, 7.574, 23.843], [5.239, 4.09, 18.624], [5.618, 0.577, 23.841], [9.43, 7.572, 22.316], [5.611, 4.077, 23.847], [7.837, 9.141, 19.729], [4.184, 0.579, 22.315], [2.803, 7.574, 23.786], [6.762, 5.826, 23.419], [5.299, 2.33, 22.026], [7.922, 2.394, 19.729], [5.292, 5.829, 22.032], [2.608, 9.338, 19.699], [2.773, 9.325, 21.83], [2.394, 5.755, 19.712], [0.166, 7.633, 17.839], [6.45, 0.486, 16.654], [1.515, 9.322, 23.411], [1.227, 9.609, 18.055], [8.025, 9.324, 21.831], [2.53, 2.342, 19.696], [0.361, 4.073, 23.845], [9.435, 0.574, 22.313], [6.765, 9.326, 23.413], [3.92, 0.607, 20.154], [6.719, 0.51, 19.7], [1.511, 5.821, 23.415], [6.586, 2.604, 17.996], [5.273, 0.692, 18.369], [8.144, 0.453, 13.659], [6.723, 8.791, 17.897], [2.727, 6.315, 16.472], [2.825, 5.1, 15.248], [6.84, 6.538, 15.123], [8.519, 3.859, 16.43], [1.227, 1.935, 18.089], [7.411, 6.0, 12.446], [2.832, 9.429, 16.228], [0.062, 0.595, 18.696], [4.117, 3.44, 10.216], [8.161, 7.134, 13.881], [7.188, 2.341, 14.659], [3.882, 5.666, 18.208], [10.45, 3.94, 18.104], [7.759, 8.956, 14.441], [1.354, 5.824, 17.859], [8.069, 3.98, 13.41], [7.77, 2.07, 16.318], [4.063, 2.374, 18.229]]}, "structure_after_r2SCAN": {"cell_angstrom": [10.5, 10.5, 29.0], "elements": "O Si O O Si O O O O O O O Si Si O O Si Si O O Si O O O O O O Si Si O Si Si O Si Si Si O Si O O O Si Si O O O O O Si Si O O Si Si O O O O O O Si O O O O Si O O O O Si O O O O Hf O O Hf O O O O O O O Hf O O O O O O Hf O O O O Hf O O O Hf Hf O O Hf Hf O O O O O O O O Hf O Hf O Hf Hf O Hf O Hf O Hf O Hf Hf O Hf O O Hf O Hf Hf O O Hf O Hf Na O Nb O O O O O Na Nb O Nb O O Na O O Na Nb O", "tags": "11101010001001110000010010011111101100010101111100010010000101001011001012222211221111222121212211221211112221111112122212222121211121212221121111111111111111111111", "positions_angstrom": [[2.37, 5.304, 10.173], [2.108, 8.153, 11.845], [10.149, 1.892, 10.989], [10.174, 3.996, 5.152], [5.991, 1.541, 11.721], [6.128, 1.006, 5.63], [5.694, 1.47, 10.138], [4.032, 7.667, 8.253], [0.287, 7.834, 7.468], [8.171, 8.088, 7.817], [5.442, 0.136, 12.362], [9.475, 1.37, 5.543], [5.433, 10.312, 6.524], [2.916, 3.996, 9.357], [9.934, 8.607, 9.772], [8.971, 10.18, 11.581], [9.619, 8.668, 8.217], [2.504, 10.096, 6.785], [2.319, 4.42, 5.53], [2.261, 8.677, 5.983], [0.765, 8.012, 5.923], [7.046, 6.939, 9.95], [1.303, 0.606, 6.413], [10.314, 9.224, 5.312], [9.144, 7.616, 12.074], [5.412, 8.695, 6.206], [7.575, 3.194, 5.454], [2.056, 5.189, 11.799], [4.843, 9.216, 11.775], [5.373, 5.461, 11.244], [6.524, 6.591, 11.461], [8.739, 1.129, 10.916], [9.996, 4.192, 9.784], [4.936, 7.294, 6.949], [4.611, 4.118, 11.635], [0.473, 3.212, 10.584], [6.409, 2.52, 7.756], [6.594, 1.3, 8.817], [6.242, 6.45, 7.396], [1.715, 2.888, 9.56], [8.523, 5.543, 8.376], [9.846, 8.826, 11.37], [10.264, 0.127, 6.197], [8.108, 1.145, 9.418], [0.902, 4.047, 11.91], [3.438, 8.824, 12.517], [10.311, 6.075, 14.369], [5.909, 8.024, 12.013], [9.132, 2.937, 5.86], [0.816, 5.0, 5.784], [6.099, 10.469, 8.007], [2.361, 8.016, 10.256], [6.217, 2.586, 6.131], [9.75, 4.507, 8.249], [1.786, 6.66, 12.379], [9.269, 3.171, 7.464], [0.504, 5.069, 7.382], [4.152, 6.164, 6.072], [0.719, 6.55, 5.22], [4.516, 9.408, 10.196], [3.755, 4.588, 6.303], [3.344, 4.543, 12.535], [2.544, 9.824, 8.378], [3.454, 4.271, 7.867], [0.82, 9.106, 12.021], [7.463, 6.754, 8.389], [5.401, 2.9, 12.394], [7.6, 1.701, 11.94], [3.888, 0.28, 6.383], [4.923, 3.544, 5.804], [3.371, 8.737, 9.255], [9.679, 10.195, 7.659], [3.009, 0.203, 20.253], [4.45, 1.988, 21.919], [1.724, 1.98, 22.114], [5.854, 7.229, 22.409], [4.482, 0.231, 23.87], [9.734, 0.232, 23.871], [9.717, 5.516, 16.451], [5.655, 9.138, 18.348], [1.718, 5.476, 22.118], [9.728, 3.731, 23.885], [10.782, 3.7, 20.253], [8.287, 7.121, 20.024], [10.781, 1.604, 18.209], [5.626, 3.748, 20.283], [11.101, 3.727, 22.41], [4.478, 3.728, 23.88], [2.043, 0.225, 23.929], [10.714, 9.401, 18.218], [4.441, 5.474, 21.922], [10.885, 5.534, 18.215], [9.691, 5.474, 21.924], [9.6, 5.474, 19.812], [9.701, 1.99, 21.924], [1.725, 8.975, 22.11], [10.248, 0.403, 15.655], [5.575, 7.253, 20.178], [3.192, 1.979, 23.502], [9.731, 7.227, 23.875], [3.066, 7.202, 19.713], [7.289, 7.234, 23.939], [6.788, 7.221, 18.506], [9.47, 9.206, 16.51], [10.56, 7.423, 16.626], [5.809, 7.214, 16.632], [5.854, 3.731, 22.409], [8.443, 1.982, 23.506], [6.97, 8.979, 22.118], [8.218, 5.42, 18.025], [10.902, 0.273, 20.329], [2.964, 7.249, 16.296], [10.842, 7.294, 20.153], [3.134, 3.649, 19.951], [8.294, 3.789, 20.106], [2.039, 7.228, 23.934], [6.909, 3.759, 18.718], [7.294, 0.231, 23.932], [11.106, 7.225, 22.406], [7.287, 3.731, 23.938], [9.483, 8.84, 19.815], [5.86, 0.232, 22.406], [4.479, 7.227, 23.877], [8.438, 5.48, 23.51], [6.975, 1.983, 22.117], [9.604, 2.068, 19.807], [6.967, 5.482, 22.123], [4.192, 8.976, 19.817], [4.448, 8.978, 21.921], [4.082, 5.356, 19.815], [1.768, 7.147, 17.99], [7.949, 0.191, 16.727], [3.191, 8.975, 23.502], [2.749, 9.197, 18.204], [9.7, 8.978, 21.922], [4.201, 1.962, 19.791], [2.037, 3.726, 23.936], [11.111, 0.227, 22.404], [8.441, 8.979, 23.504], [5.578, 0.26, 20.261], [8.39, 0.222, 19.796], [3.187, 5.475, 23.506], [8.282, 2.319, 18.071], [6.901, 0.301, 18.498], [8.27, 0.184, 13.866], [8.246, 8.59, 18.056], [4.394, 5.978, 16.557], [4.685, 4.787, 15.299], [7.971, 5.797, 15.355], [10.19, 3.589, 16.296], [2.928, 1.546, 18.164], [7.398, 5.897, 12.626], [4.306, 9.1, 16.418], [1.682, 0.272, 18.786], [4.157, 3.468, 10.228], [8.707, 6.814, 13.882], [8.118, 2.311, 14.979], [5.559, 5.328, 18.272], [12.134, 3.551, 18.161], [8.647, 8.527, 14.729], [3.037, 5.421, 17.944], [6.809, 4.148, 14.321], [9.236, 1.895, 16.313], [5.758, 2.024, 18.341]]}, "run_times": ["melt and quench of 2 cells with the learned potential PET-MAD, 64 runs (164 atoms): 2,143 to 8,063 s each on 4 vCPUs (AMD EPYC, Intel Xeon).", "r²SCAN relaxation, 127 runs (164 atoms): 98 to 1,112 s each on 16 vCPUs (AMD EPYC, Intel Xeon).", "HSE06 single point, 3 runs (164 atoms): 463 to 929 s each on 16 vCPUs (AMD EPYC, Intel Xeon)."]}